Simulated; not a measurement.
{"property": "adsorption energy", "adsorbate": "HCl", "adsorbate_name": "hydrogen chloride", "adsorbate_formula": "HCl", "surface": "bare TaC(100)", "series": ["Adsorption of the hydrides of Si, P, S and Cl on bare TaC(100), changing the element", "Adsorption of the hydrogen halides on bare TaC(100), changing the halogen", "Adsorption of HCl on the bare (100) faces of cubic nitrides and carbides, changing the compound"], "definition": "The energy of the slab with one adsorbate, less those of the relaxed clean slab and the free adsorbate, so that a negative one means binding. It has no zero-point, thermal or spin–orbit term.", "method": "Plane-wave PAW DFT, with a dipole correction and Gaussian smearing of 0.2 eV, extrapolated to none. r²SCAN+rVV10 relaxed the slabs at a cutoff of 570 eV with a shifted 3×3 mesh, and their energies are single points with a shifted 4×4 mesh. rev-vdW-DF2, vdW-DF2 and RPBE each relaxed the lowest structure and its references again, with no search of its own (so a looser form may be lower in it) and with the slab scaled to its own lattice, at 510 eV (570 for vdW-DF2). The free adsorbate is in a box, at Γ with 0.01 eV of smearing. The DFT code's cutoffs are the middle of a smooth edge, and its single points have its search for lower electronic states. The slab's runs have no spin.", "slab": "The slab was cut from the bulk crystal, with 4 atomic layers. The lowest 2 are held at the bulk's places. Its cell has 52 Ta and 52 C, and one adsorbate on one side, which is 0.78 per nm².", "search": "The learned potential PET-MAD with D3 and another learned potential proposed poses from 208 starts and 24 further moves. DFT took a few steps in 21 trials, and went on to relax 18. The search was for the whole molecule, and didn't look for its reactions, whose products may lie much lower. Whichever whole structure was lowest was relaxed further, with a tolerance of 0.005 eV/Å, and 1 that then reacted was dropped, with any similar ones. Starts were put in contact, so a barrier may lie between the gas and a structure here.", "known_errors": "Against 5 measured energies of small molecules on RuO₂, IrO₂ and TiN, r²SCAN+rVV10 failed our check. It missed them by 0.47 eV on average (41% of their mean), mostly binding too strongly. The other methods' errors in the energies were 31% in rev-vdW-DF2, 17% in vdW-DF2 and 36% in RPBE. None of those adsorbates split or took the slab's atoms. Against the RPA on its own structures, on Cu, Ru, Mo and TiN, r²SCAN+rVV10 bound molecules more strongly by 0.42 eV on average (44%, in 38 cases), and atoms and radicals by 0.45 eV (12%, in 17). rev-vdW-DF2 did so by 21% and 13%. In 70 random cases, two searches that were at least as thorough as this one differed by over 0.05 eV in five (by up to 1.2 eV, or about 50%), and in a sixth only one of them found a minimum with the molecule whole. So a lower structure is missed in a few per cent or more. In 25 cases, 1.3 to 2 times the area moved the energy by 0.02 eV on average (1%), and 0.19 at most. On ten metallic faces two more held layers moved CO's and O's energies by 0.06 eV on average (2%), and by 0.13 at most.", "outcome": "Each start reacted when DFT relaxed it, or ended in or near a structure that reacted when it was relaxed further, so there is no value for the whole adsorbate. The rest is for the lowest product of those starts or of the same at other sites, which needn't be the lowest that there is.", "energy_of_that_product_eV": {"r²SCAN+rVV10": -1.84, "rev-vdW-DF2": -1.58, "vdW-DF2": -1.81, "RPBE": -1.18}, "agreement": "The 4 functionals agree on the sign. They span 0.66 eV, or 36% of r²SCAN+rVV10's value.", "in_r²SCAN+rVV10": {"geometry": {"about": "A bond here is a distance within 0.4 Å of the sum of two covalent radii, or 0.3 Å with H.", "binding": "It is split into Cl (bonded to the surface's Ta) and H (bonded to the surface's Ta). Within the adsorbate 1 Cl–H bond opened.", "bonds_to_the_surface": {"adsorbate Cl to surface Ta (which had 5 C among its neighbours)": {"ang": [2.39], "bond_index_ICOBI": [0.77]}, "adsorbate H to surface Ta (which had 5 C among its neighbours)": {"ang": [1.81], "bond_index_ICOBI": [0.68]}}, "height_of_its_lowest_Cl_over_the_outermost_C_and_Ta_ang": 2.52, "largest_move_in_the_slab_but_for_H_ang": {"Ta": 0.23}, "shortest_distance_to_its_periodic_images_ang": 7.06}, "rVV10's_term_within_the_whole_eV": -0.13, "bader_charges_e": {"net_on_the_adsorbate's_atoms": -1.12, "at_its_closest_bonds_before_and_after": {"adsorbate Cl": [-0.29, -0.65], "adsorbate H": [0.29, -0.47], "surface Ta (which had 5 C among its neighbours)": [1.98, 2.21]}}, "dipole_of_the_free_adsorbate_debye": 1.12, "work_function_clean_and_covered_eV": [3.62, 4.44], "d_band_centre_of_the_clean_site_from_the_fermi_level_eV": {"Ta": 0.38}, "other_relaxed_structures": [{"binding": "It is split into Cl (bonded to the surface's Ta) and H (bonded to the surface's C). Within the adsorbate 1 Cl–H bond opened.", "energy_from_the_same_zero_eV": -1.42}], "structure": {"about": "In Å, from the slab's nearest atom, with z along the outward normal.", "cell_ang": [[11.354, 0.0, 0.0], [0.0, 11.354, 0.0], [0.0, 0.0, 24.0]], "adsorbate": ["Cl 4.39 0.87 2.43", "H 0.00 0.00 1.81"], "nearest_atoms_of_the_slab": ["Ta 0.00 0.00 0.00", "Ta 4.37 0.87 0.04", "C 0.44 -2.20 -0.02", "C -0.43 2.19 -0.02", "C -2.19 -0.44 -0.03", "C 2.19 0.44 -0.05", "C 6.57 1.31 -0.05", "C 4.81 -1.32 -0.05", "C 3.93 3.07 -0.05", "Ta 2.62 -1.76 -0.18", "Ta -1.74 -2.62 -0.18", "Ta 1.75 2.63 -0.18", "Ta -2.62 1.75 -0.19"]}}, "as_the_other_functionals_relaxed_it": {"rev-vdW-DF2": {"lattice_longer_by_percent": 0.2, "bond_from_its_Cl_to_Ta_ang": 2.4}, "vdW-DF2": {"lattice_longer_by_percent": 2.3, "bond_from_its_Cl_to_Ta_ang": 2.43}, "RPBE": {"lattice_longer_by_percent": 0.9, "bond_from_its_Cl_to_Ta_ang": 2.43}}, "orbital_levels_from_the_vacuum_eV": {"about": "An empty level within 1.2 eV of the vacuum is left out.", "r²SCAN+rVV10": {"free_adsorbate": {"highest_filled": -8.34}}}, "runs_below": "They are those on the slab with its adsorbate, and any that ran out of memory. The references' had like inputs, and are left out with their warnings. The first steps were stopped after six on purpose, which the DFT code can call a failure.", "run_times": ["run in the DFT code that needed more memory, 28 runs: 169 to 1,032 s each on 8 vCPUs (AMD EPYC, Intel Xeon).", "relaxations with a learned potential, and not DFT (106 atoms): 16 s on one shared H100.", "search for poses with the learned potential PET-MAD-S 1.6.0 and D3 (106 atoms): 641 s on 16 vCPUs (AMD EPYC).", "r²SCAN+rVV10 first steps from several poses in the DFT code, 6 runs (106 atoms): 882 to 2,153 s each on 16 vCPUs (AMD EPYC).", "r²SCAN+rVV10 relaxation, 18 runs (106 atoms): 196 to 1,818 s each on 16 vCPUs (AMD EPYC, Intel Xeon).", "r²SCAN+rVV10 forces at displaced structures, for vibrations, in the DFT code (106 atoms): 2,308 s on 16 vCPUs (AMD EPYC).", "run in the DFT code that needed more memory, 3 runs: 706 to 1,169 s each on 16 vCPUs (AMD EPYC, Intel Xeon).", "r²SCAN+rVV10 single point, 2 runs (106 atoms): 343 to 521 s each on 32 vCPUs (AMD EPYC).", "r²SCAN+rVV10 single point, 2 runs (106 atoms): 674 to 825 s each on 16 vCPUs (Intel Xeon).", "rev-vdW-DF2 relaxation (106 atoms): 399 s on 8 vCPUs (Intel Xeon).", "rev-vdW-DF2 single point (106 atoms): 126 s on 16 vCPUs (AMD EPYC).", "vdW-DF2 relaxation (106 atoms): 232 s on 16 vCPUs (AMD EPYC).", "vdW-DF2 single point (106 atoms): 176 s on 16 vCPUs (AMD EPYC).", "RPBE relaxation (106 atoms): 253 s on 8 vCPUs (AMD EPYC).", "RPBE single point (106 atoms): 163 s on 16 vCPUs (AMD EPYC)."]}